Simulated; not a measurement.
{"formula": "TbMnO3", "space_group": "Pnma", "property": "magnetic ground state among collinear orders", "method": {"name": "r²SCAN+U (U = 1.7 eV on Mn)", "program": "our DFT code", "known_error": "On oxides and halides with a U in our tests, it told rightly whether a magnet has a net moment or is an antiferromagnet in 158 of 184, missed measured ordered moments by 0.3 μB on average, and gave an order to 10 of 11 that really have none. Its competing phases and elements may have used one too. Put on one zero, their energies agreed within 0.13 meV per atom in nine of ten, but about one magnetic run in fifty ended in another state."}, "notes": ["The moments are spins alone, and a site's is that within a sphere whose radius is about 0.4 of its atom's shortest bond.", "A label such as O2 counts that element's sites, in the structure's order.", "Tb is calculated as trivalent, with its 4f electrons held in the core, so their moment and levels are left out. Its PAW file is pslibrary's, regenerated with an added f projector that was set by agreement with VASP.", "Tb's filled 4f level can really lie above the anions' bands, and narrow the gap greatly.", "In our tests on oxides, the gap in r²SCAN with a U missed measured ones by 0.5 eV on average, and was about as often too wide as too narrow."], "caution": "Some of these results are doubtful; see the notes after them.", "values": {"magnetic_order_without_4f_moments": "ferromagnetic", "kind_of_order_is_decided_in_this_method": true, "net_moment_without_4f_moments_μB_per_formula_unit": 4.0, "magnetisation_without_4f_moments_T": 0.82, "site_moments_without_4f_moments_μB": {"Mn": 3.34, "O2": 0.04}, "list_of_orders": [{"order": "parallel spins", "energy_meV_per_magnetic_atom": 0}, {"order": "spins opposed in half of the Mn–Mn pairs at 3.70 Å, none at 3.94 Å and none at 5.29 Å", "energy_meV_per_magnetic_atom": 2.5}, {"order": "spins opposed in all of the Mn–Mn pairs at 3.70 Å, none at 3.94 Å and none at 5.29 Å", "energy_meV_per_magnetic_atom": 4.4}, {"order": "spins opposed in none of the Mn–Mn pairs at 3.70 Å, 1/4 at 3.94 Å and half at 5.29 Å", "energy_meV_per_magnetic_atom": 8.4}, {"order": "spins opposed in all of the Mn–Mn pairs at 3.70 Å, all at 3.94 Å and none at 5.29 Å", "energy_meV_per_magnetic_atom": 47}]}, "structure": {"cell": {"a": 5.844, "b": 7.405, "c": 5.286}, "sites": [["Tb", "4c", 0.0831, 0.25, 0.4817], ["Mn", "4a", 0, 0, 0], ["O", "4c", 0.4632, 0.25, 0.6119], ["O", "8d", 0.1743, 0.5534, 0.7029]], "relaxed_in": "r²SCAN+U (U = 1.7 eV on Mn)", "starting_structure": "a measured one from the Crystallography Open Database"}, "measured": ["The measured magnetic order of its Mn atoms is antiferromagnetic, with Mn in a cycloid and Tb ordered too, at 2 K, by neutron diffraction, on a powder (Prokhnenko et al., arXiv:0909.5082, 2009).", "The measured magnetic order of its Tb atoms is antiferromagnetic, at low temperature (quoted by Kumar et al., arXiv:1004.1616, 2010). The calculation holds the 4f electrons of Tb in the core, and so leaves out their moments.", "The measured ordered moment of its Mn atoms is 3.95 μB, the largest moment in an elliptical cycloid, at 12 K, by neutron diffraction, on a powder (Prokhnenko et al., arXiv:0909.5082, 2009).", "A real order can be non-collinear, or repeat over a longer distance than any of the few arrangements that are calculated.", "An ordered moment that is measured by neutrons includes the orbital part, and in an antiferromagnet is lowered by zero-point fluctuations of the spins, while a calculated one is the spin within a sphere."], "ground_state": {"method": "r²SCAN+U", "program": "our DFT code", "energy_above_hull_meV_per_atom": 0}, "notes_on_the_results": {"notes": ["By their coarse meshes of k-points, the list's energies can be several meV off.", "The pairs that O bridges at over 140° are Mn–O–Mn at 3.70 Å (142°) and 3.94 Å (145°).", "This is the lowest state found from 18 collinear starts. The list's distances and energies, per Mn, are from rougher runs with fewer k-points, on the structure relaxed from parallel spins. With the two compared states relaxed and with the full k-points, the best other state of short period lies 4.1 meV per Mn higher. An order that turns over less often, as with two layers up and two down, lies closer to parallel spins, at +2.3 meV per Mn with the full k-points, but isn't counted as the best other state. The gap depends on the magnetic order: on the k-points of the final runs in r²SCAN+U, an order with opposed spins at +4.1 meV per Mn has a gap about 0.9 eV wider than the given order's. The list leaves out further states, from +16.1 up.", "The electrons with a U may settle in several states, and this is the lowest that a search found in this cell."]}}